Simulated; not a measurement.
{"formula": "BaZnF4", "space_group": "Cmc2_1", "property": "the elastic constants, and the bulk, shear and Young's moduli", "method": {"name": "small strains, starting from the crystal as relaxed in vdW-DF-cx", "program": "VASP 6.6.1", "run_in": "vdW-DF-cx", "as_run": ["VASP strained the relaxed crystal, in vdW-DF-cx."], "by_quantity": ["bulk modulus: vdW-DF-cx, Hill's mean"], "in_general": "The cell is strained slightly along each independent direction, its atoms are relaxed, and the elastic constants are read from the stresses, in the ground state's own method and magnetic order. The moduli are Hill's means for a dense polycrystal at 0 K. They say how a perfect crystal gives at first, and nothing of when it yields or breaks. Our DFT code, VASP or ABINIT gives the forces and stresses, and our own scripts fit the constants to them. Outside our DFT code they also relax the atoms, and they correct VASP's stress for its cutoff."}, "notes": ["VASP strained the relaxed crystal, in vdW-DF-cx."], "structure": {"cell": {"a": 4.223, "b": 14.501, "c": 5.806}, "sites": [["Ba", "4a", 0, 0.1464, 0], ["Zn", "4a", 0, 0.4114, 0.0383], ["F", "4a", 0, 0.0782, 0.5503], ["F", "4a", 0, 0.3, 0.2424], ["F", "4a", 0, 0.3306, 0.7651], ["F", "4a", 0, 0.4705, 0.3672]], "relaxed_in": "vdW-DF-cx", "starting_structure": "a measured one from the Crystallography Open Database"}, "values": {"bulk_modulus_in_GPa": 58, "shear_modulus_in_GPa": 25, "Young's_modulus_in_GPa": 66}, "notes_on_the_results": {"notes": ["Elastic constants in GPa (atoms relaxed under strains of about 1%, x along a and y in the plane of a and b): C₁₁ = 132, C₁₂ = 43.4, C₁₃ = 62.6, C₂₂ = 70.9, C₂₃ = 33.0, C₃₃ = 76.9, C₄₄ = 17.2, C₅₅ = 41.0, C₆₆ = 28.6.", "A polycrystal, by Hill's mean: bulk modulus 57.7 GPa, shear modulus 25.1 GPa, Young's modulus 65.8 GPa, Poisson's ratio 0.31."]}, "run_times": {"this_calculation": ["The learned potential PET-OMat, finite-difference Hessian to precondition DFT's relaxation, 7 runs (12 atoms): 9 to 12 s each on 4 vCPUs (Intel Xeon), summing to 71 s.", "VASP, vdW-DF-cx relaxation in a fixed cell for the elastic constants, 7 runs (12 atoms, 135 k-points): from 3.1 min (2 steps) to 7.7 min (3 steps) on 16 vCPUs, summing to 40 min.", "Together these used 11 vCPU-hours."]}}